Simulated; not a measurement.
{"formula": "Ni11Ge2Se4", "space_group": "P4mm", "property": "plasma frequency and Fermi velocity", "method": {"name": "r²SCAN+rVV10", "program": "The DFT code and BoltzTraP2 26.3.1", "known_error": "In our tests on 28 metals, its plasma frequencies missed the measured ones by 13% in the median and were mostly too high, most of all in the magnets Fe and FeSn, at 1.7 and 2.6 times the measured."}, "notes": ["BoltzTraP2 interpolated the bands from 255 irreducible k-points. The sums over the Fermi surface are at 300 K, without spin–orbit coupling. The plasma frequency is Drude's, unscreened. All electrons are taken to have one mean free path λ, which isn't calculated. Correlations that make electrons heavier are left out.", "These are the figures of the magnetic order that is given, and can change much with that order."], "caution": "The crystal's structure or ground state is in some doubt; see the notes after the results.", "structure": {"cell": {"a": 3.572, "c": 18.1}, "sites": [["Ni", "1a", 0, 0, 0], ["Ni", "1a", 0, 0, 0.302], ["Ni", "1b", 0.5, 0.5, 0.5043], ["Ni", "2c", 0.5, 0, 0.0956], ["Ni", "2c", 0.5, 0, 0.4084], ["Ni", "2c", 0.5, 0, 0.5996], ["Ni", "2c", 0.5, 0, 0.9046], ["Ge", "1a", 0, 0, 0.503], ["Ge", "1b", 0.5, 0.5, 1], ["Se", "1a", 0, 0, 0.1765], ["Se", "1a", 0, 0, 0.8231], ["Se", "1b", 0.5, 0.5, 0.3191], ["Se", "1b", 0.5, 0.5, 0.681]], "relaxed_in": "r²SCAN+rVV10", "starting_structure": "a calculated one from the Materials Project"}, "values": {"plasma_frequency_eV": 2.92, "rms_fermi_velocity_1e5_m_per_s": 3.24, "resistivity_times_mean_free_path_1e-16_ohm_m2": 19.9, "lowest_plasma_frequency_eV": 0.58, "highest_plasma_frequency_eV": 3.56, "resistivity_times_mean_free_path_along_best_axis_1e-16_ohm_m2": 13.5, "resistivity_times_mean_free_path_along_worst_axis_1e-16_ohm_m2": 353, "spin_polarisation_of_current_percent": 1}, "ground_state": {"method": "r²SCAN+rVV10", "program": "dft", "energy_above_hull_meV_per_atom": 24, "magnetic_order": "ferrimagnetic", "kind_of_order_is_decided_in_this_method": false}, "notes_on_the_results": {"notes": ["The plasma frequency is 3.56 eV in the ab plane and 0.58 along c, with a root mean square of 2.92.", "The resistivity times λ is 13.5 × 10⁻¹⁶ Ω m² in the ab plane and 353 along c, with a harmonic mean of 19.9.", "The mean plasma frequency is 2.06 eV for the spin of the positive moments and 2.07 eV for the spin of the negative moments, which add in squares. In these sums the two spins have 0.18 and 0.24 states per eV and atom, with root-mean-square velocities of 3.50 and 3.04 × 10⁵ m/s. With one relaxation time, the current's spin polarisation is 1%, in favour of the spin of the negative moments.", "The remaining notes are on the crystal's structure and ground state.", "The magnetic order is undecided, since the lowest states are too close to rank with confidence. DFT often gives a metal weak moments that the real one lacks, so this one's may not be real."]}, "run_times": {"this_property": ["r²SCAN+rVV10 single point with band energies, 5 runs (17 atoms, 392 k-points, spin-polarised): from 36 s (bands at 45 k-points) to 4.4 min (bands at 320 k-points) on 16 vCPUs, summing to 9.5 min.", "BoltzTraP2, band interpolation and Boltzmann transport, 3 runs (17 atoms, 25 bands): from 5 s (45 irreducible k-points) to 5 s (255 irreducible k-points) on 4 vCPUs (Intel Xeon), summing to 15 s.", "Together these used 2.5 vCPU-hours."]}}